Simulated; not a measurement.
{"formula": "Zn2MoO4(SeO3)", "space_group": "P2_1", "property": "relaxed structure and ground state", "method": {"name": "PBE", "program": "dft", "in_general": "The crystal is relaxed with density functional theory in a plane-wave PAW code, using PBE, a GGA functional, with spin. DFT starts from a learned potential's guess (PET-MAD or PET-OMat) where that lies near the starting structure, and from the starting structure too where the guess goes far. A few collinear magnetic orders are tried wherever a moment survives, and the relaxation keeps the starting symmetry unless such an order lowers it. All this is at 0 K, for perfectly ordered crystals, without zero-point energy, spin–orbit coupling, a Hubbard U or long-range dispersion forces."}, "structure": {"cell": {"a": 5.185, "b": 8.714, "c": 7.405, "beta": 98.86}, "sites": [["Zn", "2a", 0.0479, 0, 0.2776], ["Zn", "2a", 0.4283, 0.1768, 0.9695], ["Mo", "2a", 0.4208, 0.6663, 0.4832], ["Se", "2a", 0.0399, 0.8754, 0.8941], ["O", "2a", 0.1595, 0.3408, 0.9399], ["O", "2a", 0.2203, 0.7094, 0.8906], ["O", "2a", 0.2074, 0.5272, 0.5544], ["O", "2a", 0.2604, 0.8445, 0.4466], ["O", "2a", 0.2475, 0.9889, 0.0479], ["O", "2a", 0.2951, 0.1837, 0.3465], ["O", "2a", 0.4895, 0.106, 0.7285]], "relaxed_in": "PBE", "starting_structure": "a measured one from the Crystallography Open Database", "before_relaxation": {"space_group": "P2_1", "cell": {"a": 5.181, "b": 8.324, "c": 7.154, "beta": 98.41}, "sites": [["Zn", "2a", 0.0326, 0, 0.2727], ["Zn", "2a", 0.4387, 0.1808, 0.9939], ["Mo", "2a", 0.4259, 0.6681, 0.4849], ["Se", "2a", 0.0429, 0.8792, 0.8822], ["O", "2a", 0.1622, 0.3446, 0.9532], ["O", "2a", 0.2018, 0.6987, 0.8757], ["O", "2a", 0.2207, 0.5145, 0.5447], ["O", "2a", 0.2507, 0.8475, 0.4551], ["O", "2a", 0.2667, 0.9731, 0.0444], ["O", "2a", 0.304, 0.1872, 0.3297], ["O", "2a", 0.4735, 0.1173, 0.7305]]}}, "values": {"volume_Å3_per_atom": 15.03, "density_g_per_cm3": 4.2, "formation_energy_eV_per_atom": -1.49, "band_gap_eV": 3.78, "least_direct_gap_eV": 3.78, "magnetic_order": "none"}, "measured": ["Measured at 293 K: a = 5.181 Å, b = 8.324 Å, c = 7.154 Å and β = 98.41° (Nguyen et al., Inorganic Chemistry, 2011; COD 4325286). The relaxed volume is 8.3% larger. In the measured cell, the relaxed fractional coordinates put every atom within 0.18 Å of its measured place."], "notes_on_the_results": {"notes": ["Relaxed Zn₂MoO₄(SeO₃): space group P2_1, 22 atoms in the primitive cell, 15.03 Å³ per atom, 4.20 g/cm³", "Neighbours: Zn1 has 6 O at 1.97 to 2.51 Å [ZnO₆ octahedron, uneven bonds, angles 69 to 103°]. Zn2 has 4 O at 1.96 to 2.02 Å [ZnO₄ tetrahedron, angles 99 to 122°]. Mo has 4 O (1 at 1.76, 2 at 1.78 and 1 at 1.79 Å) [MoO₄ tetrahedron]. Se has 3 O (1 at 1.73 and 2 at 1.75 Å) [SeO₃ trigonal pyramid]. O1 and O2 have 1 Se at 1.73 to 1.75 Å and 2 Zn (1 at 1.97 to 1.98 and 1 at 2.27 to 2.51 Å). O3, O4, O6 and O7 have 1 Mo at 1.76 to 1.79 Å and 1 Zn at 1.96 to 2.07 Å (Mo–O–Zn 121 to 151°). O5 has 1 Se at 1.75 Å and 2 Zn at 2.02 and 2.13 Å. The shortest Zn–Mo distance is 3.37 Å and Zn–Zn 3.59 Å.", "Formation energy: −1.490 eV per atom, from hcp Zn (space group P6_3/mmc), bcc Mo (space group Im-3m), trigonal Se (space group P3_121) and O₂ molecules.", "Magnetism: no moments survive from a start with parallel spins.", "Band gap (PBE): 3.78 eV, direct, at Γ."]}, "run_times": {"this_calculation": ["The learned potential PET-MAD, first guess at the structure, which DFT may not use (22 atoms): 18 s on 4 vCPUs (AMD EPYC).", "PBE single point, 2 runs (22 atoms): 26 s (36 k-points, spin-polarised) and 39 s (120 k-points) on 4 vCPUs (AMD EPYC).", "PBE relaxation (22 atoms, 36 k-points, 11 steps): 35 s on 16 vCPUs (Intel Xeon).", "PBE single point with band energies (22 atoms, 36 k-points, bands at 73 k-points): 13 s on 16 vCPUs (AMD EPYC).", "PBE single point with band energies (22 atoms, 36 k-points, bands at 15 k-points): 25 s on 4 vCPUs (AMD EPYC).", "Together these used 20 vCPU-minutes."]}}